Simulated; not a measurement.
{"formula": "SrCl2", "space_group": "Fm-3m", "property": "a first look at the mean thermal expansion and, from orthorhombic up, each axis's", "method": {"name": "quasi-harmonic phonons in a learned potential, starting from the crystal as relaxed in r²SCAN+rVV10", "program": "the learned potential PET-OMAD", "settings": {"potential": "PET-OMAD"}, "run_in": "PET-OMAD", "by_quantity": ["bulk modulus: PET-OMAD, Reuss's bound at 300 K, on a structure that the potential relaxed and DFT didn't", "Grüneisen parameter, linear thermal expansion: PET-OMAD, quasi-harmonic to first order, on a structure that the potential relaxed and DFT didn't, at 300 K", "heat capacity: PET-OMAD, quasi-harmonic to first order, at constant pressure, on a structure that the potential relaxed and DFT didn't, at 300 K"], "in_general": "The potential, not DFT, relaxes the crystal, whose phonons are calculated with it pulled and pushed. Grüneisen's relation gives the expansion, at the volume of 0 K. A potential's phonons can change erratically with strain. Which axis expands most is often wrong. The potential gives the forces and stresses. Our own scripts relax the crystal and take its compliance and force constants by finite differences, phonopy interpolates those, and the scripts sum over the modes.", "caveats": ["This first-order formula was chosen here over the full quasi-harmonic one because it matched measured expansions better, and this crystal may have been among those compared."]}, "structure": {"cell": {"a": 6.95}, "sites": [["Sr", "4a", 0, 0, 0], ["Cl", "8c", 0.25, 0.25, 0.25]], "relaxed_in": "r²SCAN+rVV10", "starting_structure": "a measured one from the Crystallography Open Database"}, "values": {"mean_linear_thermal_expansion_at_300_K_by_a_learned_potential_in_10⁻⁶/K": 25.5, "mean_linear_thermal_expansion_from_300_to_1000_K_by_a_learned_potential_in_10⁻⁶/K": null, "mean_Grüneisen_parameter_at_300_K_by_a_learned_potential": 1.94, "thermal_pressure_coefficient_at_300_K_by_a_learned_potential_in_MPa/K": 2.8, "Reuss_bulk_modulus_at_300_K_by_a_learned_potential_in_GPa": "34.5 (and 37.6 at 0 K without vibrations)", "heat_capacity_at_constant_pressure_at_300_K_by_a_learned_potential_in_J/(K·mol_of_atoms)": 25.1, "thermal_expansion_along_a_at_300_K_by_a_learned_potential_in_10⁻⁶/K": 25.5, "thermal_expansion_along_b_at_300_K_by_a_learned_potential_in_10⁻⁶/K": 25.5, "thermal_expansion_along_c_at_300_K_by_a_learned_potential_in_10⁻⁶/K": 25.5}, "notes_on_the_results": {"notes": ["Thermal expansion, quasi-harmonic to first order, in the learned potential PET-OMAD, which learned PBEsol. The potential itself relaxed the crystal, to 27.47 Å³ per atom, and every value here is for that structure, which DFT didn't relax. The phonons are on a dense mesh, with the crystal pulled and pushed a little. It leaves out electrons, spins, defects, melting and other changes of phase, and any anharmonicity beyond the modes' shift with strain.", "At 300 K the mean linear coefficient is 25.5 × 10⁻⁶/K. The mean coefficient is 19.6 at 100 K, 24.4 at 200 K, 25.9 at 400 K, 26.1 at 500 K and 26.2 at 700 K. By 1000 K its mean length has changed by over 1.7%, beyond which this first-order theory isn't trusted. At face value, and if the crystal stays solid, it gives an average of 26.1 from 300 to 1000 K, which isn't counted as a result. The modes and the stiffness are kept as at 0 K, so a real crystal's coefficient usually rises further when hot.", "At 300 K the coefficient is the mean Grüneisen parameter, 1.94, times the heat capacity, 1.44 J/(K cm³), over three times the bulk modulus, 36.6 GPa by Reuss's bound, all at the volume that zero-point motion gives at 0 K. The first two multiply to the thermal pressure coefficient, by which the pressure rises at fixed volume: 2.80 MPa/K.", "The lowest third of the modes, at 77 cm⁻¹ on average and with 59% of their kinetic energy on Sr, have a Grüneisen parameter of 1.81, and add 8.1 × 10⁻⁶/K to the mean coefficient. For the middle third (132 cm⁻¹, 67% on Cl) those are 2.21 and 9.7, and for the highest (181 cm⁻¹, 92% on Cl) 1.80 and 7.7.", "Zero-point motion changes the static crystal's volume by +0.74%, and warming to 300 K by a further +1.73%. That takes the bulk modulus from the static crystal's 37.6 GPa to 34.5. The heat capacity at 300 K is 24.1 J/(K·mol of atoms) at constant volume, and 25.1 at constant pressure."]}, "run_times": {"this_calculation": ["The learned potential PET-OMAD, relaxation (3 atoms): 12 s on 4 vCPUs (AMD EPYC).", "The learned potential PET-OMAD, relaxation, and quasi-harmonic phonons in supercells (3-atom unit cell): 32 s on 4 vCPUs (AMD EPYC).", "Together these used 2.9 vCPU-minutes."]}}